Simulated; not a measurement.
{"formula": "Pb3Bi2S6", "space_group": "Cmcm", "property": "formation and cohesive energy", "units": {"formation energy": "eV per atom", "cohesive energy": "eV per atom"}, "notes": ["These energies are for 0 K, without zero-point motion, and without spin–orbit coupling unless their method names it.", "The real crystal has Pb and Bi mixed almost equally on two sites. This is an ordered model of it, with Bi on the one that it seems to prefer.", "A method without structure_from relaxed the crystal itself. Its time sums all of its runs on this crystal, with any search of magnetic orders. A method with structure_from starts from that ground state, whose runs its time leaves out, and so does one with relaxed_again_from, which then relaxes the crystal by its own method. Runs on elements and free atoms, which many crystals share, are mostly left out too. Machines differ, so like runs' times can differ severalfold. K-points are counted before symmetry."], "caution": "Some of these results are doubtful; see the notes after them.", "calculated": {"the local density approximation": [{"method": "LDA", "program": "our DFT code", "notes": ["Its PAW files were made for PBE, and in tests two programs' LDA formation energies typically differed by 0.01 eV per atom, and by 0.02 in oxides."], "values": {"formation energy": -0.475}, "vCPU_hours": 0.24, "longest_run": "Our DFT code, LDA relaxation (22 atoms, 24 k-points, 8 steps): 26 s on 4 vCPUs (AMD EPYC)"}], "GGAs": [{"method": "BLYP", "program": "our DFT code", "values": {"formation energy": -0.47}, "vCPU_hours": 0.78, "longest_run": "Our DFT code, BLYP relaxation (22 atoms, 96 k-points, 2 steps): 34 s on 16 vCPUs (Intel Xeon)"}, {"method": "PBE", "program": "our DFT code", "values": {"formation energy": -0.454}, "vCPU_hours": 0.43, "longest_run": "Our DFT code, PBE relaxation (22 atoms, 24 k-points, 9 steps): 35 s on 4 vCPUs (AMD EPYC)"}, {"method": "PBEsol", "program": "our DFT code", "values": {"formation energy": -0.467}, "vCPU_hours": 0.22, "longest_run": "Our DFT code, PBEsol relaxation (22 atoms, 24 k-points, 8 steps): 27 s on 4 vCPUs (AMD EPYC)"}, {"method": "revPBE", "program": "our DFT code", "caution": "Some of these results are doubtful; see the notes after them.", "values": {"formation energy": -0.406}, "vCPU_hours": 0.42, "longest_run": "Our DFT code, revPBE relaxation (22 atoms, 24 k-points, 7 steps): 28 s on 4 vCPUs (AMD EPYC)"}, {"method": "RPBE", "program": "our DFT code", "caution": "Some of these results are doubtful; see the notes after them.", "values": {"formation energy": -0.406}, "vCPU_hours": 0.47, "longest_run": "Our DFT code, RPBE relaxation (22 atoms, 24 k-points, 7 steps): 27 s on 4 vCPUs (AMD EPYC)"}], "GGAs with dispersion forces": [{"method": "BEEF-vdW", "program": "VASP 6.6.1", "values": {"formation energy": -0.488}}, {"method": "optB86b-vdW", "program": "VASP 6.6.1", "values": {"formation energy": -0.511}}, {"method": "optB88-vdW", "program": "VASP 6.6.1", "values": {"formation energy": -0.538}}, {"method": "PBE+D3", "program": "our DFT code", "values": {"formation energy": -0.512}, "vCPU_hours": 0.26, "longest_run": "Our DFT code, PBE+D3 relaxation (22 atoms, 24 k-points, 7 steps): 26 s on 4 vCPUs (AMD EPYC)"}, {"method": "rev-vdW-DF2", "program": "VASP 6.6.1", "values": {"formation energy": -0.51}}, {"method": "revPBE+D3", "program": "our DFT code", "values": {"formation energy": -0.541}, "vCPU_hours": 0.27, "longest_run": "Our DFT code, revPBE+D3 relaxation (22 atoms, 24 k-points, 8 steps): 28 s on 4 vCPUs (AMD EPYC)"}, {"method": "rVV10", "program": "VASP 6.6.1", "values": {"formation energy": -0.524}}, {"method": "vdW-DF-cx", "program": "VASP 6.6.1", "values": {"formation energy": -0.498}}, {"method": "vdW-DF2", "program": "VASP 6.6.1", "values": {"formation energy": -0.569}}, {"method": "vdW-DF3-opt2", "program": "VASP 6.6.1", "values": {"formation energy": -0.511}}], "meta-GGAs": [{"method": "LAK", "program": "VASP 6.6.1", "caution": "Some of these results are doubtful; see the notes after them.", "values": {"formation energy": -0.57}}, {"method": "MS2", "program": "VASP 6.6.1", "values": {"formation energy": -0.447}}, {"method": "OFR2", "program": "VASP 6.6.1", "notes": ["In our tests this functional took one or more elements, which it isn't run on, to energies that seem too low by over 0.1 eV per atom. A compound could do the same."], "values": {"formation energy": -0.516}}, {"method": "revTPSS", "program": "VASP 6.6.1", "notes": ["In our tests this functional took one or more elements, which it isn't run on, to energies that seem too low by over 0.1 eV per atom. A compound could do the same."], "values": {"formation energy": -0.467}}, {"method": "r²SCAN", "program": "our DFT code", "values": {"formation energy": -0.549, "cohesive energy": 3.34}, "vCPU_hours": 0.54, "longest_run": "Our DFT code, r²SCAN single point (22 atoms, 24 k-points, spin-polarised): 33 s on 4 vCPUs (AMD EPYC)"}, {"method": "r²SCAN", "program": "VASP 6.6.1", "values": {"formation energy": -0.549, "cohesive energy": 3.33}}, {"method": "r²SCAN+D3", "program": "our DFT code", "values": {"formation energy": -0.568}, "vCPU_hours": 0.32, "longest_run": "Our DFT code, r²SCAN+D3 single point (22 atoms, 24 k-points, spin-polarised): 19 s on 4 vCPUs (AMD EPYC)"}, {"method": "r²SCAN+D4", "program": "our DFT code", "values": {"formation energy": -0.569}, "vCPU_hours": 0.44, "longest_run": "Our DFT code, r²SCAN+D4 single point (22 atoms, 24 k-points, spin-polarised): 25 s on 4 vCPUs (AMD EPYC)"}, {"method": "r²SCAN+rVV10", "program": "our DFT code", "values": {"formation energy": -0.564, "cohesive energy": 3.55}, "vCPU_hours": 0.6, "longest_run": "Our DFT code, r²SCAN+rVV10 relaxation (22 atoms, 40 k-points, 10 steps): 42 s on 16 vCPUs (AMD EPYC)"}, {"method": "SCAN", "program": "VASP 6.6.1", "values": {"formation energy": -0.449}}, {"method": "r²SCAN+rVV10, corrected for spin–orbit coupling", "program": "our DFT code", "structure_from": "r²SCAN+rVV10", "spin_orbit_shift_from": {"formation energy": "r²SCAN+rVV10+SOC in our DFT code"}, "values": {"formation energy": -0.44}, "vCPU_hours": 0.25, "longest_run": "Our DFT code, r²SCAN+rVV10+SOC single point with band energies (22 atoms, 24 k-points, bands at 10 k-points): 40 s on 16 vCPUs (Intel Xeon)"}, {"method": "r²SCAN, corrected for spin–orbit coupling", "program": "our DFT code", "structure_from": "r²SCAN", "spin_orbit_shift_from": {"formation energy": "r²SCAN+SOC in our DFT code"}, "values": {"formation energy": -0.422}, "vCPU_hours": 0.23, "longest_run": "Our DFT code, r²SCAN+SOC single point with band energies (22 atoms, 24 k-points, bands at 10 k-points): 31 s on 16 vCPUs (AMD EPYC)"}], "hybrid functionals": [{"method": "B3LYP", "program": "our DFT code", "caution": "Some of these results are doubtful; see the notes after them.", "values": {"formation energy": -0.492}, "vCPU_hours": 2.4, "longest_run": "Our DFT code, B3LYP relaxation (22 atoms, 20 k-points, 8 steps): 2.5 min on 32 vCPUs (Intel Xeon)"}, {"method": "HSE06", "program": "our DFT code", "caution": "Some of these results are doubtful; see the notes after them.", "values": {"formation energy": -0.457}, "vCPU_hours": 1.9, "longest_run": "Our DFT code, HSE06 relaxation (22 atoms, 20 k-points, 7 steps): 76 s on 32 vCPUs (AMD EPYC)"}, {"method": "HSE06+D3", "program": "our DFT code", "values": {"formation energy": -0.511}, "vCPU_hours": 1.6, "longest_run": "Our DFT code, HSE06+D3 relaxation (22 atoms, 20 k-points, 7 steps): 68 s on 32 vCPUs (AMD EPYC)"}, {"method": "HSEsol", "program": "our DFT code", "values": {"formation energy": -0.468}, "vCPU_hours": 11, "longest_run": "Our DFT code, HSEsol relaxation (22 atoms, 20 k-points, 8 steps): 16 min on 32 vCPUs (AMD EPYC)"}, {"method": "PBE0", "program": "our DFT code", "caution": "Some of these results are doubtful; see the notes after them.", "values": {"formation energy": -0.469}, "vCPU_hours": 2.8, "longest_run": "Our DFT code, PBE0 relaxation (22 atoms, 20 k-points, 7 steps): 2.4 min on 32 vCPUs (Intel Xeon)"}, {"method": "r²SCAN0", "program": "our DFT code", "caution": "Some of these results are doubtful; see the notes after them.", "values": {"formation energy": -0.524}, "vCPU_hours": 3.6, "longest_run": "Our DFT code, r²SCAN0 relaxation (22 atoms, 20 k-points, 9 steps): 3.8 min on 32 vCPUs (Intel Xeon)"}, {"method": "r²SCANh", "program": "our DFT code", "caution": "Some of these results are doubtful; see the notes after them.", "values": {"formation energy": -0.539}, "vCPU_hours": 1.8, "longest_run": "Our DFT code, r²SCANh relaxation (22 atoms, 20 k-points, 8 steps): 91 s on 32 vCPUs (AMD EPYC)"}, {"method": "HSE06, corrected for spin–orbit coupling", "program": "our DFT code", "structure_from": "HSE06", "spin_orbit_shift_from": {"formation energy": "r²SCAN+SOC in our DFT code"}, "caution": "Some of these results are doubtful; see the notes after them.", "values": {"formation energy": -0.331}, "vCPU_hours": 4.5, "longest_run": "Our DFT code, HSE06+SOC single point with band energies (22 atoms, 20 k-points, bands at 4 k-points): 9.0 min on 16 vCPUs (AMD EPYC)"}]}, "without_a_value": [{"methods": ["AM05 in VASP"], "why": "It ran, and gave no value of this that we count. Its report says: Elemental S couldn't be calculated in AM05, so there is no formation energy."}], "notes_on_the_results": {"notes": ["The starting structure is a guess, made by exchanging Pb and Bi on two sites of an entry of the Crystallography Open Database, with 22 atoms in the primitive cell."], "notes_on_several_methods": [{"methods": ["revPBE", "RPBE", "LAK", "B3LYP", "HSE06", "PBE0", "r²SCAN0", "r²SCANh", "HSE06, corrected for spin–orbit coupling"], "note": "Its relaxation moved far from the starting structure, so its bonding may differ from the real crystal's."}]}}